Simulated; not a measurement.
{"formula": "BaYCu2O5", "space_group": "P4/mmm", "property": "plasma frequency and Fermi velocity", "method": {"name": "r²SCAN", "program": "The DFT code and BoltzTraP2 26.3.1", "known_error": "In our tests on 28 metals, its plasma frequencies missed the measured ones by 13% in the median and were mostly too high, most of all in the magnets Fe and FeSn, at 1.7 and 2.6 times the measured."}, "notes": ["BoltzTraP2 interpolated the bands from 264 irreducible k-points. The sums over the Fermi surface are at 300 K, without spin–orbit coupling. The plasma frequency is Drude's, unscreened. All electrons are taken to have one mean free path λ, which isn't calculated. Correlations that make electrons heavier are left out.", "These are the figures of the magnetic order that is given, and can change much with that order.", "The remaining notes are on the crystal's structure and ground state.", "Without a U, r²SCAN can turn an insulating oxide or halide with moments into a metal.", "r²SCAN can give a metal moments that are too large, or that the real one lacks, and can choose the wrong order."], "caution": "Some of these results are doubtful; see the notes after them.", "structure": {"cell": {"a": 3.86, "c": 7.473}, "sites": [["Ba", "1a", 0, 0, 0], ["Y", "1b", 0, 0, 0.5], ["Cu", "2h", 0.5, 0.5, 0.2682], ["O", "1c", 0.5, 0.5, 0], ["O", "4i", 0, 0.5, 0.3111]], "relaxed_in": "r²SCAN", "starting_structure": "a calculated one from the Alexandria database"}, "values": {"plasma_frequency_eV": 0.35, "rms_fermi_velocity_1e5_m_per_s": 1.41, "resistivity_times_mean_free_path_1e-16_ohm_m2": 624, "lowest_plasma_frequency_eV": 0.09, "highest_plasma_frequency_eV": 0.42, "resistivity_times_mean_free_path_along_best_axis_1e-16_ohm_m2": 429, "resistivity_times_mean_free_path_along_worst_axis_1e-16_ohm_m2": null}, "ground_state": {"method": "r²SCAN", "program": "dft", "energy_above_hull_meV_per_atom": 23, "magnetic_order": "antiferromagnetic"}, "notes_on_the_results": {"notes": ["The plasma frequency is 0.42 eV in the ab plane and 0.09 along c, with a root mean square of 0.35. On their own k-mesh, these sums have 0.029 states per eV and atom at the Fermi level.", "The resistivity times λ is 429 × 10⁻¹⁶ Ω m² in the ab plane and 6900 along c, with a harmonic mean of 624. A product of over 999 isn't given as a value, since it is only rough, and the k-mesh's noise can make it far too low.", "A plasma frequency under 0.2 eV may be mostly the k-mesh's noise.", "In this method it has few carriers, whose number rests on a slight overlap of the bands, so these figures are only rough.", "The remaining notes are on the crystal's structure and ground state.", "The Cu ions lie on a symmetry axis and, by a rough count from the net moment, may have their d level partly filled, and no run started from a Jahn–Teller distortion that alternates from ion to ion. So r²SCAN could have missed a gap that needs such a distortion, or an order of the orbitals or charges."]}, "run_times": {"this_property": ["r²SCAN single point with band energies, 5 runs (18 atoms, 400 k-points, spin-polarised): from 23 s (bands at 46 k-points) to 62 s (bands at 320 k-points) on 16 vCPUs (AMD EPYC), summing to 3.6 min.", "BoltzTraP2, band interpolation and Boltzmann transport, 3 runs (18 atoms, 8 bands): from 3 s (46 irreducible k-points) to 4 s (264 irreducible k-points) on 4 vCPUs (AMD EPYC), summing to 10 s.", "Together these used 59 vCPU-minutes."]}}